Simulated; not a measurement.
{"formula": "CsN3S2O4", "space_group": "P2_1/c", "property": "Bader charges", "method": {"name": "r²SCAN, with Bader's analysis of the density", "program": "our DFT code", "known_error": "In our tests on over 100 crystals, our DFT code's and VASP's mean charges of an element differed by 0.01 e in the median, and by about 0.3 e at most, in perchlorates, where our DFT code's match a calculation with all the electrons."}, "notes": ["Sites are numbered by element in the order of the structure's list, and are given only where an element's atoms differ by 0.05 e or more.", "A Bader charge is not an oxidation state: in a salt it's usually smaller, and in an alloy it also counts how the atoms share the space.", "Our own script averages the atoms' charges, and gives any maximum of the density on a bond between two like atoms of a non-metal or metalloid to those atoms.", "The remaining notes are on the crystal's structure and ground state.", "r²SCAN makes azides too stable beside N₂. So an azide can seem stable though the real one would release energy by giving off N₂.", "The gap in r²SCAN is typically 20 to 30% too narrow, by our tests."], "values": {"mean_charges_e": {"Cs": 0.93, "N": -0.16, "S": 2.4, "O": -1.32}, "charges_of_unlike_sites_e": {"N1": -0.03, "N2": -0.2, "N3": -0.24}, "mean_basin_volumes_Å3": {"Cs": 36.9, "N": 14.7, "S": 13.7, "O": 18.6}}, "structure": {"cell": {"a": 9.128, "b": 10.517, "c": 8.181, "beta": 109.49}, "sites": [["Cs", "4e", 0.2015, 0.0819, 0.3999], ["N", "4e", 0.0495, 0.7166, 0.9218], ["N", "4e", 0.1407, 0.7216, 0.5203], ["N", "4e", 0.2371, 0.6545, 0.6191], ["S", "4e", 0.2802, 0.0037, 0.9373], ["S", "4e", 0.4561, 0.7286, 0.2338], ["O", "4e", 0.1678, 0.5411, 0.2752], ["O", "4e", 0.228, 0.1109, 0.0165], ["O", "4e", 0.4356, 0.6363, 0.0946], ["O", "4e", 0.432, 0.1713, 0.7616]], "relaxed_in": "r²SCAN", "starting_structure": "a measured one from the Crystallography Open Database"}, "ground_state": {"method": "r²SCAN", "program": "our DFT code", "energy_above_hull_meV_per_atom": 306, "magnetic_order": "none"}, "run_times": {"this_property": ["Our DFT code, r²SCAN single point with Bader charges (40 atoms, 60 k-points): 29 s on 16 vCPUs (AMD EPYC)."]}}